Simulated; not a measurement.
{"formula": "Sc4NiZn3", "space_group": "P4/mmm", "property": "Bader charges", "method": {"name": "r²SCAN, with Bader's analysis of the density", "program": "our DFT code", "known_error": "In our tests on over 100 crystals, our DFT code's and VASP's mean charges of an element differed by 0.01 e in the median, and by about 0.3 e at most, in perchlorates, where our DFT code's match a calculation with all the electrons."}, "notes": ["Sites are numbered by element in the order of the structure's list, and are given only where an element's atoms differ by 0.05 e or more.", "A Bader charge is not an oxidation state: in a salt it's usually smaller, and in an alloy it also counts how the atoms share the space.", "Our own script averages the atoms' charges, and gives any maximum of the density on a bond between two like atoms of a non-metal or metalloid to those atoms.", "Electrons between the atoms, as in an electride, count as an atom's unless the density has a maximum there."], "structure": {"cell": {"a": 3.271, "c": 13.236}, "sites": [["Sc", "2g", 0, 0, 0.1143], ["Sc", "2g", 0, 0, 0.3713], ["Ni", "1c", 0.5, 0.5, 0], ["Zn", "1d", 0.5, 0.5, 0.5], ["Zn", "2h", 0.5, 0.5, 0.2436]], "relaxed_in": "r²SCAN", "starting_structure": "a calculated one from the Alexandria database"}, "values": {"mean_charges_e": {"Sc": 1.46, "Ni": -1.67, "Zn": -1.39}, "charges_of_unlike_sites_e": {"Zn1": -1.44, "Zn2": -1.36}, "mean_basin_volumes_Å3": {"Sc": 11.9, "Ni": 22.4, "Zn": 23.9}}, "ground_state": {"method": "r²SCAN", "program": "our DFT code", "energy_above_hull_meV_per_atom": 4, "magnetic_order": "none"}, "run_times": {"this_property": ["Our DFT code, r²SCAN single point with Bader charges (8 atoms, 676 k-points): 21 s on 4 vCPUs (AMD EPYC)."]}}